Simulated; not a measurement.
{"formula": "Nd2CuO4", "space_group": "I4/mmm", "property": "the gap and the moments in a hybrid functional", "method": {"name": "a hybrid functional, starting from the crystal as relaxed in r²SCAN+U (U = 3 eV on Cu)", "program": "dft", "settings": {"hybrid": "r2SCAN0"}, "run_in": "r²SCAN0", "as_run": ["The DFT code calculated the crystal as relaxed in r²SCAN+U, with no atom moved and in its magnetic order, in r²SCAN0, which has 25% exact exchange at every range, with the rest of exchange and correlation from r²SCAN."], "in_general": "Bands and any moments are made self-consistent in the hybrid from the ground state's magnetic order, with atoms held and without spin–orbit coupling. The less a crystal screens, the more exact exchange it needs. In our tests against 125 nonmagnetic solids' measured gaps, HSE06 was mostly nearer where PBE0 gave under 5 eV, which averaged 0.5 too wide. PBE0 was nearer above. Beyond 6.5 eV both fell short. The DFT code gives the levels and the moments, and our own scripts find the band edges among them.", "caveats": ["The 4f electrons of Nd are held in the core, so these bands lack their levels, some of which may really lie inside a gap.", "Our PAW files hold the 4f electrons of Nd in the core, as those of a trivalent ion, so its 4f moments and levels are left out unless a method treats that shell by name."]}, "notes": ["The DFT code calculated the crystal as relaxed in r²SCAN+U, with no atom moved and in its magnetic order, in r²SCAN0, which has 25% exact exchange at every range, with the rest of exchange and correlation from r²SCAN.", "The 4f electrons of Nd are held in the core, so these bands lack their levels, some of which may really lie inside a gap."], "structure": {"cell": {"a": 3.957, "c": 12.247}, "sites": [["Nd", "4e", 0, 0, 0.351], ["Cu", "2a", 0, 0, 0], ["O", "4c", 0, 0.5, 0], ["O", "4d", 0, 0.5, 0.25]], "relaxed_in": "r²SCAN+U (U = 3 eV on Cu)", "starting_structure": "a measured one from the Crystallography Open Database"}, "values": {"band_gap_by_r²SCAN0_in_eV": 3.85}, "notes_on_the_results": {"notes": ["Band gap (r²SCAN0): 3.85 eV, indirect. The least direct gap is 4.22 eV. That is in the zone of the magnetic cell, which is twice as large as the crystal's primitive cell and folds its bands. r²SCAN+U's own gap is 0.85 eV, and its least direct gap is 1.20 eV.", "Moments in r²SCAN0: Cu 0.72 (0.56 before) μB, with a net moment of 0.00 μB per formula unit."]}, "run_times": {"this_calculation": ["r²SCAN0 single point (14 atoms, 36 k-points, spin-polarised): 51 s on 16 vCPUs (AMD EPYC).", "r²SCAN0 single point with band energies (14 atoms, 36 k-points, bands at 6 k-points, spin-polarised): 5.1 min on 16 vCPUs (Intel Xeon).", "Together these used 95 vCPU-minutes."]}}